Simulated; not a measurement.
{"formula": "Ta2NbB4", "space_group": "Immm", "property": "plasma frequency and Fermi velocity", "method": {"name": "r²SCAN", "program": "The DFT code and BoltzTraP2 26.3.1", "known_error": "In our tests on 28 metals, its plasma frequencies missed the measured ones by 13% in the median and were mostly too high, most of all in the magnets Fe and FeSn, at 1.7 and 2.6 times the measured."}, "notes": ["BoltzTraP2 interpolated the bands from 484 irreducible k-points. The sums over the Fermi surface are at 300 K, without spin–orbit coupling. The plasma frequency is Drude's, unscreened. All electrons are taken to have one mean free path λ, which isn't calculated. Correlations that make electrons heavier are left out."], "structure": {"cell": {"a": 3.137, "b": 3.295, "c": 14.027}, "sites": [["Ta", "4i", 0, 0, 0.1852], ["Nb", "2b", 0, 0.5, 0.5], ["B", "4i", 0, 0, 0.3662], ["B", "4j", 0.5, 0, 0.4356]], "relaxed_in": "r²SCAN", "starting_structure": "a calculated one, made by putting other elements into a structure from the Materials Project or the Crystallography Open Database and relaxing it with the learned potential PET-OMat"}, "values": {"plasma_frequency_eV": 5.89, "rms_fermi_velocity_1e5_m_per_s": 7.42, "resistivity_times_mean_free_path_1e-16_ohm_m2": 10.9, "lowest_plasma_frequency_eV": 5.43, "highest_plasma_frequency_eV": 6.5, "resistivity_times_mean_free_path_along_best_axis_1e-16_ohm_m2": 8.84, "resistivity_times_mean_free_path_along_worst_axis_1e-16_ohm_m2": 13.2}, "ground_state": {"method": "r²SCAN", "program": "dft", "energy_above_hull_meV_per_atom": 0, "magnetic_order": "none"}, "notes_on_the_results": {"notes": ["The plasma frequency is 6.50 eV along a, 5.70 along b and 5.43 along c, with a root mean square of 5.89. On their own k-mesh, these sums have 0.25 states per eV and atom at the Fermi level.", "The resistivity times λ is 8.84 × 10⁻¹⁶ Ω m² along a, 11.6 along b and 13.2 along c, with a harmonic mean of 10.9."]}, "run_times": {"this_property": ["r²SCAN single point with band energies, 2 runs (7 atoms, 640 k-points): 12 s (bands at 192 k-points) and 16 s (bands at 320 k-points) on 4 vCPUs (AMD EPYC).", "r²SCAN single point with band energies (7 atoms, 640 k-points, bands at 484 k-points): 9 s on 16 vCPUs (AMD EPYC).", "BoltzTraP2, band interpolation and Boltzmann transport, 2 runs (7 atoms, 4 bands): 10 s (192 irreducible k-points) and 11 s (484 irreducible k-points) on 4 vCPUs (Intel Xeon).", "Together these used 5.7 vCPU-minutes."]}}